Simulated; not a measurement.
{"formula": "Y5Fe2Cu", "space_group": "I4/mcm", "property": "orbital make-up of the electronic states", "method": {"name": "r²SCAN, with Löwdin's projections of the states", "program": "our DFT code", "known_error": "In our tests on 61 crystals, our DFT code and VASP agreed within 0.05 eV on a centre and 1 point on a share nine times in ten, but another choice of orbitals often changes a share by 10 to 60% of itself, and typically moves a centre by 0.1 eV, or by 0.3 for an early metal's d and 0.7 for a metal's p."}, "notes": ["Our DFT code projects the states on free atoms' orbitals, made orthogonal by Löwdin's method, and our own script averages over energy, so counts and shares are approximate.", "A shell's centre is the mean energy of the middle 80% of its filled states, over all its element's atoms, and its marks are the means around their 10% and 90% points. Its count includes its share of the bonds, so a formally empty shell has one too.", "Energies are from the Fermi level, and states are counted down to −12 eV, or −17 for Y 4d. A shell may have gaps between its marks, so its centre is a mean and needn't be a level. Weight in a distant band can pull a mark far out, and the centre too.", "Densities of states are of both spins, and are converged to about 5%, except beside narrow peaks and in dips. Those at the Fermi level are averaged over about 0.1 eV, so beside a steep edge they take in its tail.", "The rest of the states lies in shells that aren't named, such as most elements' outer s, or in no orbital, as between the atoms. Most metals' empty p shells aren't projected on, so their neighbours' counts and shares take in part of that weight.", "The d shell of Y is wide enough to take in part of the neighbours' states, so its weight in the filled states and at the Fermi level can be too high.", "The remaining notes are on the crystal's structure and ground state.", "r²SCAN puts the magnetic metals Cr, Fe and Co too low in energy beside many of their compounds, so one that has been made can seem unstable, most of all where that element is among its competing phases.", "r²SCAN can give a metal moments that are too large, or that the real one lacks, and can choose the wrong order."], "values": {"filled_shells": {"Y 4d": {"electrons_per_atom": 2.1, "centre_eV": -1.55, "lower_mark_eV": -3.4, "upper_mark_eV": -0.3}, "Fe 3d": {"electrons_per_atom": 6.8, "centre_eV": -2.43, "lower_mark_eV": -3.7, "upper_mark_eV": -0.8}, "Cu 3d": {"electrons_per_atom": 9.7, "centre_eV": -3.11, "lower_mark_eV": -3.3, "upper_mark_eV": -2.9}}, "states_at_the_fermi_level_per_eV_per_atom": 0.84, "mean_states_per_eV_per_atom_in_ranges_from_the_fermi_level": {"−1.5 to 0 eV": 0.94, "−0.3 to 0 eV": 0.69, "0 to 0.3 eV": 1.14, "0 to 1.5 eV": 1.29}, "shares_at_the_fermi_level_percent": {"Y 4d": 61, "Fe 3d": 21, "Cu 3d": 1, "the rest": 18}, "states_at_the_fermi_level_per_eV_per_atom_of_its_element": {"Y 4d": 0.82, "Fe 3d": 0.69, "Cu 3d": 0.062}}, "structure": {"cell": {"a": 7.249, "c": 14.9}, "sites": [["Y", "4c", 0, 0, 0], ["Y", "16l", 0.1764, 0.6764, 0.1451], ["Fe", "8h", 0.3906, 0.8906, 0], ["Cu", "4a", 0, 0, 0.25]], "relaxed_in": "r²SCAN", "starting_structure": "a guess, made by putting other elements into a known structure and scaling its cell"}, "ground_state": {"method": "r²SCAN", "program": "our DFT code", "energy_above_hull_meV_per_atom": 104, "magnetic_order": "ferromagnetic"}, "notes_on_the_results": {"notes": ["Within 1.5 eV of the Fermi level the density of states, per eV and atom and averaged over about 0.1 eV, is highest (1.62) at +0.60 eV. Within 1.5 eV of the Fermi level it is lowest (0.63) at the lower end of that range."]}, "run_times": {"this_property": ["Our DFT code, r²SCAN single point with density of states (16 atoms, 6×6×6 k-mesh, 10×10×10 k-mesh for the density of states, spin-polarised): 77 s on 16 vCPUs (AMD EPYC)."]}}